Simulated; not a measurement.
{"formula": "SnGe7Te8", "space_group": "R3m", "property": "Seebeck coefficient against doping and temperature", "of": {"carriers": "holes"}, "method": {"name": "Boltzmann equation at a constant relaxation time, on HSE06's bands with spin–orbit coupling, as our own script fitted them to its levels and r²SCAN's", "program": "The DFT code and BoltzTraP2 26.3.1", "known_error": "In our tests on 16 doped crystals with gaps under 1 eV in r²SCAN, it missed 66 measured coefficients by 20 μV/K in the median, and nine in ten by under 70."}, "notes": ["BoltzTraP2 interpolated the bands from 559 k-points that symmetry leaves distinct, and misses further points near the edges by about 5 meV.", "Each mass is that of one parabolic band with as many holes and the same conductivity or Seebeck coefficient. Those are of the holes alone, and count the undoped crystal's own among them.", "The values without an axis are for grains of all orientations side by side.", "While one sign of carrier conducts, the coefficient depends on how the relaxation time changes with energy, and not on its length. The second set of values has scattering in proportion to the density of states, which in doped crystals missed measurements by more, nearly always falling short, and sometimes had the wrong sign.", "The highest power factor is sought among the dopings of 10¹⁷ to 10²¹ per cm³ that give the coefficient the carriers' own sign, and leave the Fermi level within 0.5 eV of the gap.", "Doping only moves the Fermi level in the static crystal's bands, which is crude at 10²¹ per cm³. Phonon drag and polarons are left out, and whether the crystal can be so doped or so heated isn't calculated.", "The remaining notes are on the crystal's structure and ground state.", "The ground state's two gaps alone don't show whether spin–orbit coupling has inverted the bands."], "caution": "Some of these results are doubtful; see the notes after them.", "values": {"net_doping_per_cm3": [1e+18, 1e+19, 1e+20, 1e+21], "seebeck_coefficient_microvolt_per_K": {"300 K": [466, 275, 113, 23], "600 K": [529, 370, 185, 45], "900 K": [153, 374, 229, 68]}, "seebeck_coefficient_with_scattering_by_density_of_states_microvolt_per_K": {"300 K": [317, 157, 66, 1], "600 K": [416, 278, 122, 6], "900 K": [67, 288, 164, 18]}, "seebeck_coefficient_by_axis_microvolt_per_K": {"a": {"300 K": [480, 286, 119, 21], "600 K": [550, 376, 188, 42], "900 K": [239, 389, 230, 63]}, "c": {"300 K": [434, 248, 96, 30], "600 K": [470, 349, 172, 57], "900 K": [-28, 325, 226, 81]}}, "conductivity_over_relaxation_time_1e18_per_ohm_m_s": {"300 K": [0.14, 1.4, 13, 95], "600 K": [0.14, 1.3, 13, 89], "900 K": [0.54, 1.3, 11, 82]}, "conductivity_over_relaxation_time_by_axis_1e18_per_ohm_m_s": {"a": {"300 K": [0.14, 1.5, 15, 110], "600 K": [0.15, 1.5, 15, 100], "900 K": [0.55, 1.5, 13, 93]}, "c": {"300 K": [0.13, 1.2, 9.7, 65], "600 K": [0.11, 0.98, 8.7, 62], "900 K": [0.52, 0.96, 7.8, 58]}}, "undoped_seebeck_coefficient_microvolt_per_K": {"300 K": 81, "600 K": 85, "900 K": 66}, "undoped_seebeck_coefficient_with_scattering_by_density_of_states_microvolt_per_K": {"300 K": -123, "600 K": -78, "900 K": -2}, "undoped_seebeck_coefficient_by_axis_microvolt_per_K": {"a": {"300 K": 452, "600 K": 256, "900 K": 162}, "c": {"300 K": -320, "600 K": -177, "900 K": -114}}, "undoped_conductivity_over_relaxation_time_1e18_per_ohm_m_s": {"300 K": 6.6e-05, "600 K": 0.043, "900 K": 0.52}, "undoped_conductivity_over_relaxation_time_by_axis_1e18_per_ohm_m_s": {"a": {"300 K": 5.1e-05, "600 K": 0.039, "900 K": 0.51}, "c": {"300 K": 9.5e-05, "600 K": 0.051, "900 K": 0.54}}, "undoped_carriers_of_each_sign_per_cm3": {"300 K": 250000000000000.0, "600 K": 1.8e+17, "900 K": 2.5e+18}, "fermi_level_below_the_valence_band_top_eV": {"300 K": [-0.05, 0.01, 0.11, 0.37], "600 K": [-0.19, -0.07, 0.08, 0.36], "900 K": [-0.26, -0.16, 0.03, 0.34]}, "conductivity_mass_in_electron_masses": {"300 K": [0.2, 0.2, 0.21, 0.3], "600 K": [0.22, 0.22, 0.22, 0.32], "900 K": [0.24, 0.24, 0.25, 0.35]}, "seebeck_mass_in_electron_masses": {"300 K": [0.81, 0.83, 0.9, 0.76], "600 K": [0.88, 0.89, 0.9, 0.76], "900 K": [0.89, 0.89, 0.89, 0.77]}, "highest_power_factor_over_relaxation_time_1e10_W_per_m_K2_s": {"300 K": 17, "600 K": 45, "900 K": 68}, "doping_at_that_power_factor_per_cm3": {"300 K": 1e+20, "600 K": 2e+20, "900 K": 2e+20}, "seebeck_coefficient_at_that_power_factor_microvolt_per_K": {"300 K": 115, "600 K": 146, "900 K": 162}, "gap_of_these_bands_eV": 0.53}, "structure": {"cell": {"a": 8.415, "c": 21.837}, "sites": [["Sn", "3a", 0, 0, 0], ["Ge", "3a", 0, 0, 0.4979], ["Ge", "9b", 0.1672, 0.8328, 0.3267], ["Ge", "9b", 0.1662, 0.8338, 0.8279], ["Te", "3a", 0, 0, 0.2611], ["Te", "3a", 0, 0, 0.7614], ["Te", "9b", 0.1619, 0.8381, 0.5923], ["Te", "9b", 0.1685, 0.8315, 0.0964]], "relaxed_in": "r²SCAN+rVV10", "starting_structure": "an ordered model of a disordered alloy, made by putting other elements into a structure from the Materials Project or the Crystallography Open Database and relaxing it with the learned potential PET-OMat"}, "ground_state": {"method": "r²SCAN+rVV10", "program": "dft", "energy_above_hull_meV_per_atom": 30, "magnetic_order": "none"}, "notes_on_the_results": {"notes": ["The bands are r²SCAN's, corrected by a fit to HSE06's own levels at 46 k-points. Near the edges the fit misses a point that is left out of it by about 14 meV, on average.", "The bands have a gap of 0.53 eV, against a gap of 0.36 eV in r²SCAN with spin–orbit coupling. HSE06 was made self-consistent on a thin k-mesh, which can widen a narrow gap by about 0.05 eV.", "Within 0.3 eV of their top, the valence bands have maxima at Γ (one valley), at a point near k = (0.02, 0.27, 1.3) (6 valleys, with one spin, 0.03 eV lower) and at a point near k = (0, 0.33, 1.47) (6 valleys, with one spin, 0.16 eV lower). Here k is in the reciprocal axes of the conventional cell. Near the conduction band's bottom the fit misses one of HSE06's own levels by 30 meV. Valleys with a barrier of under 15 meV between them count as one. Where the coupling parts the spins, a valley that is named for a point may lie beside it.", "The undoped crystal's own electrons and holes change the coefficient by 10 μV/K or more up to 10¹⁸ per cm³ at 600 K and up to 10¹⁹ at 900 K, and the second set's often at heavier doping and lower temperature too. Those values hang on the gap, and on giving electrons and holes the same relaxation time.", "The undoped values hang on the gap, and the coefficient above all on the assumption that electrons and holes have the same relaxation time. At 300, 600 and 900 K the two sets disagree even in its sign, so the bands alone don't settle it. At 300 K they hold only for a perfect crystal, since a real one's defects can outnumber so few carriers.", "The remaining notes are on the crystal's structure and ground state.", "In r²SCAN+rVV10, a gap as narrow as this crystal's is often half the real one, or less."]}, "run_times": {"this_property": ["r²SCAN single point, 2 runs (16 atoms): 9 s (3×3×3 k-mesh) and 27 s (108 k-points) on 4 vCPUs (Intel Xeon 6975P-C).", "r²SCAN single point with band energies, 3 runs (16 atoms, 4×4×4 k-mesh): from 13 s (bands at 3 k-points) to 1.9 min (bands at 50 k-points) on 4 vCPUs, summing to 2.9 min.", "r²SCAN+SOC single point with band energies, 14 runs (16 atoms, 50 k-points): from 24 s (bands at 4 k-points) to 1.7 min (bands at 62 k-points) on 16 vCPUs (AMD EPYC), summing to 17 min.", "Gaussian-process model of a hybrid's correction to the bands, 4 runs: 2 to 6 s each on 4 vCPUs (AMD EPYC), summing to 16 s.", "HSE06+SOC single point with band energies, 6 runs (16 atoms, 2×2×2 k-mesh, light settings): from 2.6 min (bands at 6 k-points) to 4.0 min (bands at 9 k-points) on 32 vCPUs (AMD EPYC), summing to 19 min.", "BoltzTraP2, band interpolation and Boltzmann transport (16 atoms, 34 bands, 559 irreducible k-points): 13 s on 4 vCPUs (AMD EPYC).", "BoltzTraP2, band interpolation and search for valleys (16 atoms, 34 bands, 559 irreducible k-points): 11 s on 4 vCPUs (AMD EPYC).", "Together these used 15 vCPU-hours."]}}